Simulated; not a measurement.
{"formula": "SrSnF6", "space_group": "Fm-3m", "property": "lattice thermal conductivity", "of": {"temperature_K": 600}, "method": {"name": "the phonons' Boltzmann equation by relaxation times, with three-phonon and isotope scattering, and wave-like tunnelling between branches, on forces from r²SCAN", "program": "The DFT code and phono3py 4.13, with our own scripts for the force constants", "known_error": "In our tests near 300 K, some in PBEsol, crystals that were too anharmonic for this method or had imaginary modes came out at 0.3 to 4 times the measured value."}, "notes": ["The crystal is taken as perfectly ordered, and any mixing of its elements on one kind of site, as in a solid solution, would usually lower the conductivity, and greatly if their masses differ widely.", "The values leave out spin–orbit coupling.", "The remaining notes are on the crystal's structure and ground state.", "The gap of a halide in r²SCAN is typically 25 to 35% too narrow, by our tests."], "caution": "Some of these results are doubtful; see the notes after them.", "values": {"conductivity_W_per_m_K": null}, "structure": {"cell": {"a": 8.756}, "sites": [["Sr", "4a", 0, 0, 0], ["Sn", "4b", 0.5, 0.5, 0.5], ["F", "24e", 0.275, 0, 0]], "relaxed_in": "r²SCAN", "starting_structure": "a calculated one, made by putting other elements into a structure from the Materials Project or the Crystallography Open Database and relaxing it with the learned potential PET-OMat"}, "ground_state": {"method": "r²SCAN", "program": "dft", "energy_above_hull_meV_per_atom": 16, "magnetic_order": "none"}, "notes_on_the_results": {"notes": ["The conductivity isn't settled, since the fitted force constants give imaginary phonons, among them one of 15i cm⁻¹ at Γ, with 100% of its kinetic energy on F, so the crystal may be unstable at 0 K in this method, though the error from the fit or the k-points can be as large in a soft mode.", "With the imaginary modes simply left out, phono3py gives 0.65 W/(m K) at 600 K, as a mean over directions. That is by relaxation times and tunnelling, and without four-phonon scattering. It may be far off, and counts as no value. In our test in DFT, five real crystals with modes of up to 110i cm⁻¹ came out at 0.3 to 1.9 times their measured conductivities.", "Its harmonic spectrum, by frozen waves, leaves it unsettled whether any mode is imaginary. The lowest came out at 13i cm⁻¹ at Γ.", "The remaining notes are on the crystal's structure and ground state.", "The crystal lies 16 meV per atom above another structure of this formula, one from our own calculations in space group P4_2/m."]}, "run_times": {"this_property": ["Drawing of randomly displaced supercells: 1 s on 4 vCPUs (AMD EPYC).", "r²SCAN single point, 64 runs: from 7 s (32 atoms, 4 k-points) to 35 s (40 atoms, 2×2×2 k-mesh) on 4 vCPUs (AMD EPYC), summing to 18 min.", "r²SCAN single point, 2 runs (40 atoms, 12 k-points): 11 to 12 s each on 16 vCPUs (AMD EPYC).", "r²SCAN DFPT permittivity and Born charges with their ground state (8 atoms, 4×4×4 k-mesh, further k-points of its own for the field's response): 17 s on 4 vCPUs (AMD EPYC).", "phono3py, harmonic phonons, after a fit of force constants to given forces (8 atoms, 1,331 q-points): 10 s on 16 vCPUs (Intel Xeon).", "phono3py, phonon Boltzmann transport by relaxation times with three-phonon scattering, after a fit of force constants to given forces (8 atoms, 1,331 q-points): 23 s on 16 vCPUs (Intel Xeon).", "Together these used 87 vCPU-minutes."]}}